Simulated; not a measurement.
{"formula": "Mo2Rh9Cu", "space_group": "P4/mmm", "property": "electric field gradients and quadrupole couplings", "method": {"name": "r²SCAN", "program": "dft", "known_error": "In our tests on 74 crystals, 83 quadrupole couplings of various elements lay typically 10% from the measured ones, and within 25% four times in five, though small ones can be far off."}, "notes": ["The gradients are for atoms at rest. Vzz is the tensor's principal value of largest size. A coupling is the size of eQVzz/h, for the isotope's tabulated quadrupole moment Q (Stone, IAEA, INDC(NDS)-0833, 2021). A site's number counts its element's sites in the structure's order."], "caution": "Some of these results are doubtful; see the notes after them.", "structure": {"cell": {"a": 3.816, "c": 11.381}, "sites": [["Mo", "2g", 0, 0, 0.3251], ["Rh", "1c", 0.5, 0.5, 0], ["Rh", "2e", 0, 0.5, 0.5], ["Rh", "2h", 0.5, 0.5, 0.3345], ["Rh", "4i", 0, 0.5, 0.1682], ["Cu", "1a", 0, 0, 0]], "relaxed_in": "r²SCAN", "starting_structure": "a calculated one from the Alexandria database"}, "values": {"sites": {"Mo": {"Vzz_1e21_V_per_m2": 0.94, "asymmetry": 0.0, "isotope": "95Mo", "quadrupole_coupling_size_MHz": 0.498, "highest_NQR_line_MHz": 0.149}, "Rh1": {"Vzz_1e21_V_per_m2": null}, "Rh2": {"Vzz_1e21_V_per_m2": -2.2, "asymmetry": 0.06}, "Rh3": {"Vzz_1e21_V_per_m2": -2.18, "asymmetry": 0.0}, "Rh4": {"Vzz_1e21_V_per_m2": 2.18, "asymmetry": 0.93}, "Cu": {"Vzz_1e21_V_per_m2": 1.18, "asymmetry": 0.0, "Vzz_axis": "along c", "isotope": "63Cu", "quadrupole_coupling_size_MHz": 6.25, "highest_NQR_line_MHz": 3.13}}}, "ground_state": {"method": "r²SCAN", "program": "dft", "energy_above_hull_meV_per_atom": 18, "magnetic_order": "none"}, "notes_on_the_results": {"notes": ["In 10²¹ V/m², Vzz comes out as −0.23 (asymmetry 0.00) at Rh1. That isn't given as a value, since it changes much with the k-points.", "At Cu, a coarser mesh of k-points changes the gradient by 15%.", "By Löwdin's projections, Cu's d orbitals hold 9.69 electrons, and dxy + dx²−y² − (dxz + dyz)/2 − dz² is 0.00, with z along the axis of Vzz. These counts move charge from anions to cations, so they compare only between sites with like neighbours, and to about 0.03 electron. A positive imbalance makes Vzz more positive, but uneven p orbitals, which aren't counted, often outweigh it.", "At Mo, Rh2, Rh3 and Rh4, a coarser mesh of k-points may change the gradient by up to a quarter, or by 0.04 × 10²¹ V/m² where it is small.", "Where the asymmetry is near 1, Vzz's sign and axis say little."]}, "run_times": {"this_property": ["r²SCAN single point with electric field gradients (12 atoms, 1,152 k-points): 39 s on 16 vCPUs (Intel Xeon).", "r²SCAN single point with electric field gradients (12 atoms, 486 k-points): 60 s on 4 vCPUs (Intel Xeon).", "r²SCAN single point (12 atoms, 486 k-points): 73 s on 4 vCPUs (Intel Xeon).", "Together these used 19 vCPU-minutes."]}}